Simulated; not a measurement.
{"stack_from_the_bottom_up": "Ru(0001) | 11 atomic planes of Ta-terminated rock-salt TaN(111) | Ru(0001)", "subject": "The electrical resistance and the adhesion of a thin crystalline layer between two conductors, as at the floor of a via in a chip's wiring.", "series": ["Conductors on both sides of 11 atomic planes of Ta-terminated rock-salt TaN(111) (what changes is the conductor, and with it the match of the lattices)", "Films of Ta-terminated rock-salt TaN(111) between two crystals of Ru(0001) (what changes is the film's thickness)"], "method": {"structure": "Plane-wave PAW r²SCAN in our DFT code, at 0 K, with a smooth cutoff centred on 510 eV and no spin–orbit coupling. The slab has 73 atoms and 25 Å², with vacuum beyond it and a dipole correction. Its crystals share one plane lattice, at which each bulk was relaxed along the normal. Each lead's outer planes keep that bulk's spacing, and the upper ones move as one block. The rest was relaxed with 28 k-points in the plane and 0.2 eV of Gaussian smearing, without spin.", "search": "The learned potentials PET-MAD-XS and PET-MAD proposed forms, in 720 relaxations and short anneals. Those varied each crystal's translation and twin, and the number of each lead's atoms at its face (by whole formula units), which come from or go to its bulk. 2 of 2 independent searches ended within 0.01 J/m² of PET-MAD's lowest. r²SCAN relaxed 3 forms, and the lowest that kept both leads' crystals whole is given, whose start PET-MAD had put 0.03 J/m² over its own. The faces, their terminations and orientation, and the repeat were chosen, and not searched. The interfaces were kept sharp, so mixing and reaction weren't tried. A separate search, which let N move, follows the structure.", "resistance": "Landauer transmission at zero bias between two semi-infinite perfect crystals, from plane-wave PAW DFT in our DFT code, in r²SCAN, PBEsol and LAK (the meta-GGA of Lebeda, Aschebrock and Kümmel), all on one structure. The junction's potential comes from a slab of 117 atoms, with about 15 Å or more of each crystal, k-points that span 38 Å or more, a Gaussian smearing of 0.1 eV and no search for lower electronic states. Each crystal's potential comes from a bulk run of its own. The plane waves fade out smoothly around 510 eV in r²SCAN, 480 eV in PBEsol and 570 eV in LAK. The conductance per area, G, is averaged over the electrons' energies at 300 K, with the atoms at rest, and is summed over 202 inequivalent k-points in r²SCAN, on a fixed mesh of 20×20. With G₁ and G₂ the perfect crystals' ballistic conductances, the specific resistance is 1/G − (1/G₁ + 1/G₂)/2, a formula that takes the arriving electrons' directions to be randomised. 1 fΩ m² is 10⁻¹⁵ Ω m².", "adhesion": "The work of adhesion parts two materials. A bare lead is left with a perfect, pure face, for which any atoms come from or go to its bulk, and a film stays on its other side. The stack has the same layers from both ends, so only its upper side was parted. Each half keeps the stack's plane lattice, and was shaken and relaxed by r²SCAN, with no search for reconstructions. The energies are single points with 66 k-points and 0.15 eV of smearing, extrapolated to none, each with a search for lower electronic states, which tries other magnetic orders in r²SCAN only. PBEsol and RPBE use r²SCAN's structures, scaled evenly to their own mean volume of the two leads."}, "checks_and_errors": {"resistance": "This method missed its lab check. On sharp joins of 27 pairs of elemental metals, the main method differed from the resistances measured in cold, mostly sputtered multilayers by a factor of 1.8 on average, with 16 too high, and several off by over threefold. A magnet counted by a quarter of the sum of its two spins' resistances. Without the 4 pairs that mix most in those samples the mean factor was 1.6. Where two pairs' measurements differ by over 75%, it ordered them rightly 83% of the time. Through a layer of h-BN it was many orders of magnitude under the one measurement, whose transferred sheet may not have been in clean contact. We found no usable measurement for a conducting liner, a residue or a compound's join. As a second code, SIESTA with TBtrans repeated 88 of our smaller junctions in PBEsol, on the same structures and by the same formula. Of those, 53 had a liner or residue, and 81 were drawn at random. It gave no result on 2 more. It hadn't finished 2 more. Our DFT code's whole resistance differed from SIESTA's by a median 1.9%, and by at most 17%.", "adhesion": "Works of adhesion missed our lab check, on 12 similar pairs, nearly all with Cu. Clean cells at 0 K differed from the measurements, most of which were made hot, by 99% of their size on average (10 too high).", "our_tests_of_these_stacks": "In 12 stacks, longer leads with refined k-points moved the resistance by under 4%, but by 9% through graphene. In eight, denser k-points moved the work by under 1%. Relaxing 4 Å more of each lead moved the work by up to 3%, and the resistance by up to 4% in six joins and by 5, 9 and 21% through three crystalline films. In 11 such stacks drawn at random, a search of twice the effort from another seed found a form over 0.01 J/m² lower once, by 0.08 J/m². The match matters more: Mo(001) | TiN(001) | Mo(001) had about three times the resistance and twice the adhesion with Mo[100] along TiN[110], atom for atom, as with their cube axes aligned, at 8:9 cells.", "limits": "The film has no vacancies or grain boundaries, and its atoms are at rest, so it lacks a real film's own resistivity, and its resistance needn't rise with its thickness. A real liner is often amorphous, off its formula or oxidised. A small repeat has no widely spaced misfit dislocations, and fixes the crystals' orientation and strain. The given work keeps TaN's Ta face ideal, both in the stack and bare, though the bare face is only a local minimum. "}, "layers_in_r²SCAN": {"lower Ru": {"crystal": "hcp", "surface_cells": 4, "principal_strains_in_the_plane_percent": [-0.1, -0.1], "strain_along_the_normal_percent": 0.1}, "TaN": {"crystal": "rock salt", "surface_cells": 3, "principal_strains_in_the_plane_percent": [0.3, 0.3], "height_from_its_lowest_atom_to_its_highest_A": 12.74, "mean_and_largest_distance_of_an_atom_from_its_crystal's_site_A": [0.18, 0.27], "least_angle_between_its_closest_rows_of_metal_atoms_and_those_of_the_crystal_below_deg": 30}, "upper Ru": {"crystal": "hcp", "surface_cells": 4, "principal_strains_in_the_plane_percent": [-0.1, -0.1], "strain_along_the_normal_percent": 0.1, "least_angle_between_its_closest_rows_of_metal_atoms_and_those_of_the_crystal_below_deg": 30}, "atoms_added_to_the_lower_and_the_upper_lead's_perfect_face": [0, 0]}, "resistance": {"by_method": {"r²SCAN": {"specific_resistance_fOhm_m2": 1.67, "conductance_per_fOhm_m2": 0.4397, "perfect_crystal's_ballistic_conductance_per_fOhm_m2": 1.66, "percent_of_channels_reflected": 73.6, "change_in_the_resistance_on_every_other_k_point_percent": 1.9}, "PBEsol": {"specific_resistance_fOhm_m2": 1.57, "conductance_per_fOhm_m2": 0.4604, "perfect_crystal's_ballistic_conductance_per_fOhm_m2": 1.66, "percent_of_channels_reflected": 72.2, "change_in_the_resistance_on_every_other_k_point_percent": 1.8}, "LAK": {"specific_resistance_fOhm_m2": 1.74, "conductance_per_fOhm_m2": 0.4273, "perfect_crystal's_ballistic_conductance_per_fOhm_m2": 1.67, "percent_of_channels_reflected": 74.4, "change_in_the_resistance_on_every_other_k_point_percent": 1.7}}, "range_across_methods_as_percent_of_their_mean": 10.4, "what_it_adds_to_a_via_of_10_by_10_nm_in_r²SCAN_ohm": 16.7}, "adhesion": {"TaN | upper Ru": {"work_of_adhesion_J_m2": {"r²SCAN": 5.86, "PBEsol": 6.06, "RPBE": 5.07}, "work_functions_of_the_parted_faces_in_r²SCAN_eV": {"lower half": 4.95, "upper half": 4.96}}}, "with_copper_for_comparison": {"Cu(111) | 11 atomic planes of Ta-terminated rock-salt TaN(111) | Cu(111)": {"specific_resistance_fOhm_m2": {"r²SCAN": 3.07, "PBEsol": 2.88, "LAK": 3.14}, "work_of_adhesion_J_m2": {"r²SCAN": 4.03, "PBEsol": 4.28, "RPBE": 3.31}, "notes": ["These values are for the TaN's ideal Ta face. The lowest form that we found with N moved out from beneath such a face (3 N at the lower face and 3 N at the upper face, where each plane has 9 sites) is 0.44 J/m² lower in r²SCAN (6% of the two interfaces' summed works). Single points by PBEsol put it 0.01 higher. Its resistance in fΩ m² is 3.6 in r²SCAN, 3.09 in PBEsol and 3.86 in LAK. Parting that form where it has such N takes 2.41 J/m² in r²SCAN, counted to bare TaN that keeps the moved N, and not to the ideal bare face, which mostly lies higher."]}}, "bonds_and_charges_in_r²SCAN": {"lower Ru | TaN": {"spacing_of_the_two_first_layers_A": 2.21, "their_ranges_of_heights_A": [0.03, 0.02], "pairs_of_the_two_materials": {"Ru-N": {"shortest_A": 3.64}, "Ru-Ta": {"shortest_A": 2.45, "within_3.48_A": {"per_nm2": 47.5, "mean_A": 2.91}}}, "atoms_at_the_interface": {"lower Ru": {"Ru": {"atoms": 4, "mean_bader_charge_e": -0.37}}, "TaN": {"Ta": {"atoms": 3, "mean_bader_charge_e": 1.4}}}}, "TaN | upper Ru": {"spacing_of_the_two_first_layers_A": 2.21, "their_ranges_of_heights_A": [0.03, 0.02], "pairs_of_the_two_materials": {"N-Ru": {"shortest_A": 3.63}, "Ta-Ru": {"shortest_A": 2.45, "within_3.48_A": {"per_nm2": 47.5, "mean_A": 2.91}}}, "atoms_at_the_interface": {"TaN": {"Ta": {"atoms": 3, "mean_bader_charge_e": 1.4}}, "upper Ru": {"Ru": {"atoms": 4, "mean_bader_charge_e": -0.37}}}}, "the leads' deeper relaxed planes": {"lower Ru": {"Ru": {"atoms": 8, "mean_bader_charge_e": 0.0}}, "upper Ru": {"Ru": {"atoms": 8, "mean_bader_charge_e": 0.0}}}, "net_bader_charge_e_per_nm2": {"lower Ru": -5.8, "TaN": 11.7, "upper Ru": -5.8}}, "notes": ["These values are for the TaN's ideal Ta face. The lowest form that we found with N moved out from beneath such a face (1 N at the lower face, where each plane has 3 sites) is 0.32 J/m² higher in r²SCAN (5% of that interface's work). So small a repeat can't show whether a smaller share would gain."], "structure": {"about": "The relaxed slab. Its first 8 atoms and its next 8 are perfect crystal, which the lower and the upper lead continue.", "cell_A": [[5.4007, 0.0, 0.0], [-2.7003, 4.6771, 0.0], [0.0, 0.0, 48.0]], "atoms_A": [["Ru", 0.0, 0.0, 8.633], ["Ru", -1.35, 2.339, 8.633], ["Ru", 2.7, 0.0, 8.633], ["Ru", 1.35, 2.339, 8.633], ["Ru", -1.35, 3.898, 6.5], ["Ru", 0.0, 1.559, 6.5], ["Ru", 1.35, 3.898, 6.5], ["Ru", 2.7, 1.559, 6.5], ["Ru", 1.637, 1.402, 38.594], ["Ru", 0.286, 3.74, 38.594], ["Ru", 4.337, 1.402, 38.594], ["Ru", 2.987, 3.74, 38.594], ["Ru", 2.987, 0.622, 40.726], ["Ru", 1.637, 2.961, 40.726], ["Ru", 0.286, 0.622, 40.726], ["Ru", -1.064, 2.961, 40.726], ["Ru", -1.383, 4.01, 15.041], ["Ru", 0.02, 1.566, 15.055], ["Ru", 1.267, 3.81, 15.049], ["Ru", 2.822, 1.542, 15.03], ["Ru", 5.372, 0.002, 12.871], ["Ru", -1.327, 2.373, 12.877], ["Ru", 2.705, 0.006, 12.887], ["Ru", 1.377, 2.315, 12.875], ["Ru", -1.351, 3.91, 10.755], ["Ru", 0.003, 1.564, 10.77], ["Ru", 1.349, 3.894, 10.76], ["Ru", 2.712, 1.562, 10.753], ["Ta", -0.828, 3.068, 17.259], ["Ta", 4.601, 0.026, 17.243], ["Ta", 1.784, 1.576, 17.267], ["N", 2.76, 0.017, 18.364], ["N", -0.044, 1.522, 18.689], ["N", 2.781, 3.108, 18.569], ["Ta", 0.902, 3.184, 19.702], ["Ta", 1.083, 0.021, 19.806], ["Ta", 3.514, 1.429, 19.88], ["N", 1.963, 4.565, 21.038], ["N", 1.617, 1.658, 21.144], ["N", -0.907, 3.079, 21.023], ["Ta", 2.741, 3.0, 22.431], ["Ta", 2.745, 0.058, 22.212], ["Ta", -0.234, 1.558, 22.381], ["N", 0.92, 0.038, 23.418], ["N", 3.41, 1.366, 23.797], ["N", 0.825, 3.047, 23.613], ["Ta", -1.107, 3.086, 24.785], ["Ta", 1.877, 4.542, 24.853], ["Ta", 1.588, 1.346, 24.998], ["N", 0.012, 4.427, 26.101], ["N", -0.329, 1.53, 26.166], ["N", 2.57, 2.992, 26.192], ["Ta", 0.776, 2.848, 27.483], ["Ta", -1.886, 4.666, 27.349], ["Ta", 3.287, 1.387, 27.438], ["N", 1.671, 4.525, 28.634], ["N", 1.638, 1.377, 28.872], ["N", -1.102, 2.991, 28.546], ["Ta", 2.596, 2.973, 29.975], ["Ta", -0.159, 4.451, 29.983], ["Ta", -0.198, 1.436, 29.957], ["Ru", 3.023, 0.75, 32.181], ["Ru", 1.515, 2.942, 32.183], ["Ru", 0.358, 0.539, 32.192], ["Ru", -1.063, 2.961, 32.172], ["Ru", 1.635, 1.402, 34.337], ["Ru", 0.27, 3.773, 34.356], ["Ru", 4.373, 1.401, 34.349], ["Ru", 2.968, 3.712, 34.351], ["Ru", 2.992, 0.632, 36.469], ["Ru", 1.627, 2.962, 36.469], ["Ru", 0.291, 0.617, 36.473], ["Ru", -1.065, 2.963, 36.457]]}, "forms_with_N_moved_into_an_interface": {"method": "A separate search moved N from the plane just beneath either Ta face into the interface, and left vacancies. An N counts as moved if it ends beyond the outer Ta plane's mean height. In 270 relaxations, the learned potentials PET-MAD-XS and PET-MAD varied how many moved, their places and the crystals' translation. r²SCAN relaxed their lowest form for 2 counts of moved N. The share between the two faces is the potentials' choice, and an energy covers both. N wasn't taken from deeper planes or dissolved in a neighbour, so a lower form may well exist, and no barrier was calculated. The single points, transmissions and partings are made as for the given form, and the last two only where this one is lower.", "r²SCAN_energy_over_the_lowest_ideal_form_on_the_relaxations'_k_points_J_m2": {"1 N at the lower face and 0 at the upper": 0.33, "1 N at the lower face and 1 at the upper": 0.62}, "the_lowest": {"form": "At lower Ru | TaN, 1 N, for a plane's 3, lies 1.1 Å beyond the mean height of the TaN's outer Ta plane, and 2.1 Å from the nearest atom (Ru) of the other material.", "single_point_energy_over_the_given_form_J_m2": {"r²SCAN": 0.32, "PBEsol": 0.33, "RPBE": 0.3}}}, "run_times": ["r²SCAN relaxation of a bulk crystal, in our DFT code, 2 runs (2 atoms): 6 to 8 s each on 8 vCPUs (AMD EPYC).", "r²SCAN relaxation of the bulk crystals on their common plane lattice, in our DFT code (2 atoms): 24 s on 8 vCPUs (AMD EPYC).", "search for the stack's forms with the learned potentials PET-MAD-XS and PET-MAD, 2 runs (73 atoms): 678 to 1,248 s each on 16 vCPUs (AMD EPYC).", "r²SCAN relaxation of the stack, in our DFT code, 3 runs (73 atoms): 24 to 55 s each on one H200.", "r²SCAN single point, in our DFT code, 2 runs (53 to 73 atoms): 50 to 65 s each on one H200.", "r²SCAN relaxation of one of the parted halves, in our DFT code (53 atoms): 23 s on one H200.", "PBEsol relaxation of a bulk crystal, in our DFT code (2 atoms): 10 s on 8 vCPUs (AMD EPYC).", "PBEsol single point, in our DFT code, 2 runs (53 to 73 atoms): 29 to 44 s each on one H200.", "RPBE relaxation of a bulk crystal, in our DFT code (2 atoms): 10 s on 8 vCPUs (AMD EPYC).", "RPBE single point, in our DFT code, 2 runs (53 to 73 atoms): 31 to 36 s each on one H200.", "r²SCAN relaxation of one of the parted halves, in our DFT code (20 atoms): 45 s on 16 vCPUs (AMD EPYC).", "r²SCAN single point, in our DFT code (20 atoms): 355 s on 16 vCPUs (Intel Xeon).", "PBEsol single point, in our DFT code (20 atoms): 157 s on 16 vCPUs (AMD EPYC).", "RPBE single point, in our DFT code (20 atoms): 137 s on 16 vCPUs (AMD EPYC).", "r²SCAN transmission in our DFT code (117 atoms): 59 s on one H200.", "PBEsol transmission in our DFT code (117 atoms): 67 s on one H200.", "LAK transmission in our DFT code (117 atoms): 63 s on one H200.", "search for forms with N moved into an interface with the learned potentials PET-MAD-XS and PET-MAD (73 atoms): 252 s on 16 vCPUs (Intel Xeon).", "r²SCAN relaxation of the stack, in our DFT code, 2 runs (73 atoms): 28 to 38 s each on one H100.", "r²SCAN single point, in our DFT code, in which at least one calculation stopped for want of memory: 579 s on 16 vCPUs (AMD EPYC).", "r²SCAN single point, in our DFT code (73 atoms): 73 s on one H100.", "PBEsol single point, in our DFT code, in which at least one calculation stopped for want of memory: 249 s on 16 vCPUs (AMD EPYC).", "PBEsol single point, in our DFT code (73 atoms): 43 s on one H100.", "RPBE single point, in our DFT code, in which at least one calculation stopped for want of memory: 196 s on 16 vCPUs (AMD EPYC).", "RPBE single point, in our DFT code (73 atoms): 42 s on one H100."]}